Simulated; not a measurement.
{"formula": "GdCu3Mn4O12", "space_group": "Im-3", "property": "plasma frequency and Fermi velocity", "method": {"name": "r²SCAN+U (U = 3 eV on Cu and 1.7 eV on Mn)", "program": "The DFT code and BoltzTraP2 26.3.1", "known_error": "In our tests on 28 metals, its plasma frequencies missed the measured ones by 13% in the median and were mostly too high, most of all in the magnets Fe and FeSn, at 1.7 and 2.6 times the measured."}, "notes": ["BoltzTraP2 interpolated the bands from 76 irreducible k-points. The sums over the Fermi surface are at 300 K, without spin–orbit coupling. The plasma frequency is Drude's, unscreened. All electrons are taken to have one mean free path λ, which isn't calculated. Correlations that make electrons heavier are left out.", "These figures depend on the U, and this method can leave a real Mott insulator metallic.", "These are the figures of the magnetic order that is given, and can change much with that order.", "The remaining notes are on the crystal's structure and ground state.", "r²SCAN+U can choose the wrong magnetic order, or give one to a crystal that really has none."], "caution": "The crystal's structure or ground state is in some doubt; see the notes after the results.", "values": {"plasma_frequency_eV": 2.04, "rms_fermi_velocity_1e5_m_per_s": 3.39, "resistivity_times_mean_free_path_1e-16_ohm_m2": 42.3, "spin_polarisation_of_current_percent": 100}, "structure": {"cell": {"a": 7.273}, "sites": [["Gd", "2a", 0, 0, 0], ["Cu", "6b", 0, 0.5, 0.5], ["Mn", "8c", 0.25, 0.25, 0.25], ["O", "24g", 0, 0.1793, 0.2986]], "relaxed_in": "r²SCAN+U (U = 3 eV on Cu and 1.7 eV on Mn)", "starting_structure": "a calculated one from the Materials Project"}, "ground_state": {"method": "r²SCAN+U", "program": "dft", "energy_above_hull_meV_per_atom": 0, "magnetic_order": "ferrimagnetic", "kind_of_order_is_decided_in_this_method": false}, "notes_on_the_results": {"notes": ["The mean plasma frequency is 2.04 eV for the majority spin and 0.00 eV for the minority spin, which add in squares. In these sums the two spins have 0.13 and 0.00 states per eV and atom. With one relaxation time, the current's spin polarisation is 100%, in favour of the majority spin.", "The remaining notes are on the crystal's structure and ground state.", "The magnetic order is undecided, since the lowest states are too close to rank with confidence.", "The Mn ions lie on a symmetry axis and, by a rough count from the net moment, may have their d level partly filled, and no run started from a Jahn–Teller distortion that alternates from ion to ion. So r²SCAN+U could have missed a gap that needs such a distortion, or an order of the orbitals or charges.", "The ground state's Fermi level lies about 0.6 eV above a gap of about 0.4 eV, with 1 electron between them for every 20 atoms.", "The crystal comes out as a metal with its U, which suits insulators: a U favours moments, and an order of charges or orbitals that would open a gap can be missed."]}, "run_times": {"this_property": ["r²SCAN+U single point with band energies, 3 runs (20 atoms, 8×8×8 k-mesh, spin-polarised): from 22 s (bands at 35 k-points) to 64 s (bands at 320 k-points) on 16 vCPUs (AMD EPYC), summing to 1.8 min.", "BoltzTraP2, band interpolation and Boltzmann transport, 2 runs (20 atoms, 5 bands): 4 s (35 irreducible k-points) and 4 s (76 irreducible k-points) on 4 vCPUs (AMD EPYC).", "Together these used 30 vCPU-minutes."]}}